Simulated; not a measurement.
{"formula": "HfMn2Pd9", "space_group": "P4/mmm", "property": "magnetic ground state among collinear orders", "method": {"name": "r²SCAN", "program": "dft", "known_error": "On metals of V to Ni other than oxides and halides in our tests, it told rightly whether a magnet has a net moment or is an antiferromagnet in 82 of 96, made strong magnets' net moments 14% too large on average, and gave moments to 13 of 22 that have no magnetic order. Its competing phases and elements may have used any of our builds. Put on one zero, their energies agreed within 0.13 meV per atom in nine of ten, but about one magnetic run in fifty ended in another state."}, "notes": ["The moments are spins alone, and a site's is that within a sphere whose radius is about 0.4 of its atom's shortest bond.", "A label such as Pd2 counts that element's sites, in the structure's order.", "The values with spin–orbit coupling rest on a further run, with no atom moved and the spins started along c. All the others leave it out.", "Plain r²SCAN's moments in the antiferromagnetic metals that we tested were about right where the measured ones are large, but 1 to 2 μB too high where those are about 2 μB or less. Plain r²SCAN also gives moments, small or large, to many metals that have no magnetic order."], "caution": "Some of these results are doubtful; see the notes after them.", "values": {"magnetic_order": "antiferromagnetic", "kind_of_order_is_decided_in_this_method": true, "net_moment_μB_per_formula_unit": 0.0, "site_moments_μB": {"Mn": [4.17, -4.17], "Pd2": [0.19, -0.19], "Pd3": [0.15, -0.15], "Pd4": [0.05, -0.05]}, "with_spin_orbit": {"sizes_of_spin_moments_μB": {"Mn": 4.16, "Pd": {"from": 0.0, "to": 0.16}}}, "without_it_on_the_same_k_points": {"sizes_of_spin_moments_μB": {"Mn": 4.17, "Pd": {"from": 0.0, "to": 0.16}}}, "list_of_orders": [{"order": "the ground state's order (spins opposed in none of the Mn–Mn pairs at 3.80 Å, none at 3.94 Å and all at 7.94 Å)", "energy_meV_per_magnetic_atom": -8.3}, {"order": "parallel spins", "energy_meV_per_magnetic_atom": 0}, {"order": "spins opposed in all of the Mn–Mn pairs at 3.80 Å, none at 3.94 Å and all at 7.94 Å", "energy_meV_per_magnetic_atom": 27}, {"order": "spins opposed in all of the Mn–Mn pairs at 3.80 Å, none at 3.94 Å and none at 7.94 Å", "energy_meV_per_magnetic_atom": 29}]}, "structure": {"cell": {"a": 3.944, "c": 11.717}, "sites": [["Hf", "1a", 0, 0, 0], ["Mn", "2g", 0, 0, 0.3381], ["Pd", "1c", 0.5, 0.5, 0], ["Pd", "2e", 0, 0.5, 0.5], ["Pd", "2h", 0.5, 0.5, 0.334], ["Pd", "4i", 0, 0.5, 0.1687]], "relaxed_in": "r²SCAN", "starting_structure": "a calculated one from the Alexandria database"}, "ground_state": {"method": "r²SCAN", "program": "dft", "energy_above_hull_meV_per_atom": 7}, "notes_on_the_results": {"notes": ["By their coarse meshes of k-points, the list's energies can be several meV off.", "Spins are parallel out to 7.89 Å, and opposed in all of the Mn–Mn pairs at 7.92 Å and in none at 8.75 Å. The spins form (001) layers 3.8 to 7.9 Å apart, two up and two down.", "This is the lowest state found from 12 collinear starts. The list's distances and energies, per Mn, are from rougher runs with fewer k-points, on the structure relaxed from parallel spins. With the two compared states relaxed and with the full k-points, this state lies 6.4 meV per Mn below parallel spins. The list leaves out further states, from +32 up."]}}